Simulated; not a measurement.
{"formula": "PbCo2Cl6", "space_group": "C2/m", "property": "magnetic ground state among collinear orders", "method": {"name": "r²SCAN+U+rVV10 (U = 2.3 eV on Co)", "program": "dft", "known_error": "On oxides and halides with a U in our tests, it told rightly whether a magnet has a net moment or is an antiferromagnet in 158 of 184, missed measured ordered moments by 0.3 μB on average, and gave an order to 10 of 11 that really have none. Its competing phases and elements may have used any of our builds. Put on one zero, their energies agreed within 0.13 meV per atom in nine of ten, but about one magnetic run in fifty ended in another state."}, "notes": ["The moments are spins alone, and a site's is that within a sphere whose radius is about 0.4 of its atom's shortest bond.", "A label such as Cl1 counts that element's sites, in the structure's order.", "The values with spin–orbit coupling rest on a further run, with no atom moved and the spins started along c. All the others leave it out.", "In our tests on five chlorides and bromides, the gap in r²SCAN with a U was up to 1.5 eV too narrow.", "With spin–orbit coupling a gap in r²SCAN+U+rVV10 is usually too narrow, so it needn't be nearer the real one than the gap without."], "caution": "Some of these results are doubtful; see the notes after them.", "structure": {"cell": {"a": 12.714, "b": 3.894, "c": 9.991, "beta": 91.47}, "sites": [["Pb", "2a", 0, 0, 0], ["Co", "4i", 0.271, 0, 0.2935], ["Cl", "4i", 0.0959, 0, 0.2596], ["Cl", "4i", 0.1693, 0, 0.6068], ["Cl", "4i", 0.3475, 0, 0.084]], "relaxed_in": "r²SCAN+U+rVV10 (U = 2.3 eV on Co)", "starting_structure": "a calculated one from the Alexandria database"}, "values": {"magnetic_order": "antiferromagnetic", "kind_of_order_is_decided_in_this_method": true, "net_moment_μB_per_formula_unit": 0.0, "site_moments_μB": {"Co": [2.58, -2.58], "Cl1": [0.05, -0.05], "Cl3": [0.03, -0.03]}, "with_spin_orbit": {"sizes_of_spin_moments_μB": {"Co": 2.58}}, "without_it_on_the_same_k_points": {"sizes_of_spin_moments_μB": {"Co": 2.58}}, "list_of_orders": [{"order": "the ground state's order (spins opposed in all of the Co–Co pairs at 3.90 Å, half at 4.63 Å, half at 6.19 Å and none at 7.04 Å)", "energy_meV_per_magnetic_atom": -14.7}, {"order": "spins opposed in all of the Co–Co pairs at 3.90 Å, half at 4.63 Å, half at 6.19 Å and all at 7.04 Å", "energy_meV_per_magnetic_atom": -14.3}, {"order": "spins opposed in none of the Co–Co pairs at 3.90 Å, all at 4.63 Å, all at 6.19 Å and all at 7.04 Å", "energy_meV_per_magnetic_atom": -1.2}, {"order": "spins opposed in none of the Co–Co pairs at 3.90 Å, all at 4.63 Å, none at 6.19 Å and none at 7.04 Å", "energy_meV_per_magnetic_atom": -0.9}, {"order": "parallel spins", "energy_meV_per_magnetic_atom": 0}]}, "ground_state": {"method": "r²SCAN+U+rVV10", "program": "dft", "energy_above_hull_meV_per_atom": 115}, "notes_on_the_results": {"notes": ["By their coarse meshes of k-points, the list's energies can be several meV off.", "Spins are opposed in all of the Co–Co pairs at 3.89 Å and in half at 4.61 Å. The spins form (110) layers 1.7 to 2.0 Å apart, two up and two down.", "This is the lowest state found from 16 collinear starts. The list's distances and energies, per Co, are from rougher runs with fewer k-points, on the structure relaxed from parallel spins. With the two compared states relaxed and with the full k-points, this state lies 15.1 meV per Co below parallel spins. The list leaves out further states, from −0.6 up.", "The electrons with a U may settle in several states, and this is the lowest that a search found in this cell."]}}